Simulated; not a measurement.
{"film": "amorphous In–Ga–Zn oxide (In:Ga:Zn = 4:1:1)", "defect": "one H in an oxygen vacancy", "method": "Plane-wave PAW DFT in VASP 6.6.1, with the potentials In_d, Ga_d_GW, Zn, O and H, at 450 eV, in a periodic amorphous cell of about 72 metal atoms, made self-consistent at the one k-point (¼, ¼, ¼). Each run begins with a rough one in PBEsol, which in a charged cell gives a BRMIX warning, as it starts from neutral atoms. Every run is a single point at a structure that r²SCAN relaxed in our DFT code, in a cell that a learned potential had quenched. A defect's structure is a minimum from a search about one site. It needn't be the lowest there, nor its charge the stable one. The cell has one defect for about 100 O, and a uniform background cancels any charge. Its O are matched to the perfect film's by the least movement, which also names any vacant site, and a distance from the defect is from the nearest of that site and its H. r²SCAN and LAK are meta-GGAs, and HSE06 is a screened hybrid. A quadrupole coupling, as NMR sees it, is C_Q = eQV_zz/h, where V_zz is the largest principal value in size of the electric field gradient at the nucleus, with the atoms at rest and no spin. η is that tensor's asymmetry, from 0 to 1, and near 1 the sign of C_Q means little. Q is 2.85783 for ²H, −25.58 for ¹⁷O, 772 for ¹¹⁵In, 107 for ⁷¹Ga and 122 for ⁶⁷Zn, in mb (Pyykkö, Mol. Phys. 116, 1328, 2018), the last good to 8%. The cores are frozen, so their polarisation is left out. The atoms described are any H, any hydroxyl's O, the nearest metal to any H on metal and, where electrons are trapped, the nearby metal or pair of metals whose spheres gain most s electrons in r²SCAN. Beside an H, those must also match the metals that hold the electrons in our DFT code. If that leaves no O or no metal, the most changed one is added, which is that within 4 Å whose 1s level the defect moves most, up or down. In, Ga and Zn count as bonded to O within 2.65, 2.35 and 2.5 Å, and to H within 2.45, 2.2 and 2.25, and H to O within 1.3.", "film's_making": "The film is modelled by 7 cubic, periodic and stoichiometric cells of 174 atoms, with no surface and no hydrogen of their own. A learned potential cooled each from a melt, at 10 K/ps from 1,900 to 700 K, at no pressure. 1 more of this film's cells was dropped for beginning to crystallise. r²SCAN relaxed the cells to zero pressure, though a cube keeps a shear stress of about 1 GPa, and aged them: it put a vacancy (neutral, and +2) or a proton at each O, or a hydride beside each metal atom, relaxed, undid that and relaxed again, and kept any form that was over 0.04 eV lower with no O–O or metal–metal bond. A wider search can still find lower ones. A sputtered or ALD film isn't made so, and its structure may differ.", "known_errors": "Against PySCF's r²SCAN with all electrons in 11 small molecules, the gradients at In, Ga and Zn were on average 10 to 12% too small with the usual potentials, and 2 to 4% with semicore ones, which free the next s and p shells. With either they were about 4% too small at O, and 3% too large at H. In four cells of amorphous InGaZnO₄, semicore potentials raised In's by 10%, Ga's by 9% and Zn's by 4%. No value here is corrected for that. In five defects' cells with the usual potentials, a cutoff of 600 eV or four k-points moved an element's in r²SCAN by under 1% on average. No larger cell was tried, and no second code has repeated a film.", "lab_check": "Against seven measured couplings of Zn, Ga and O in crystalline oxides and hydroxides, r²SCAN's median miss was 20%, which misses our bar of 15%, LAK's 20% and HSE06's 18%. r²SCAN's were 20 to 26% too small at three Ga, 43% at the one Zn, and up to 17% too large at three O. With semicore potentials, which we tried afterwards, its median miss was 18%. We found none at In or H, or in a film.", "series": "Quadrupole couplings: single H atoms in oxygen vacancies in amorphous In–Ga–Zn oxide (In:Ga:Zn = 4:1:1)", "cell": {"name": "cell 4, site 133", "atoms_with_no_defect": "In48 Ga12 Zn12 O102", "side_Å": 13.05, "film's_density_g/cm³": 6.37}, "charge": "+1", "hydrogen_is": "H on metal", "metals_about_the_vacant_site_in_the_perfect_film": "In3Zn", "atoms_within_4_Å_of_the_defect_or_described_below,_by_their_numbers_in_this_cell,_xyz_in_Å": "the vacant site: -0.05 -0.11 -0.05; H 173: 0.00 0.00 0.00; Zn 65: -0.46 0.68 -1.73; In 33: -1.52 0.07 1.44; In 9: 1.47 1.32 0.70; In 16: 0.51 -1.93 -1.44; O 79: -1.37 -0.98 -2.07; O 100: 0.46 2.40 -0.83; O 91: 1.54 -0.23 -2.15; O 155: 0.08 1.31 2.42; O 170: 1.74 -2.35 0.32; O 147: -0.44 -1.48 2.54; O 74: -2.10 1.96 0.91; O 93: -2.98 -0.99 0.33; O 154: -0.92 -3.17 -0.29; O 112: 2.50 0.03 2.08; In 43: 0.33 -3.29 1.69; In 45: -2.74 -2.44 -1.06; In 2: 1.70 2.19 -2.54; O 162: -0.53 1.87 -3.27; O 137: 3.15 2.04 -0.87; In 44: 3.55 -1.32 0.89; In 10: 0.85 -0.31 3.82", "nuclei": [{"nucleus": "²H of atom 173", "is": "an H on metal", "neighbours_(and_how_many_O_each_metal_has)": "Zn at 1.91 Å (4 O), In at 2.10 Å (5 O), In at 2.10 Å (5 O); nearest O at 2.58 and 2.66 Å", "C_Q_MHz": {"r²SCAN": -0.015, "LAK": -0.016, "HSE06": -0.016}, "η": {"r²SCAN": 0.53, "LAK": 0.52, "HSE06": 0.52}}, {"nucleus": "¹⁷O of atom 100", "is": "the most changed O within 4 Å", "neighbours_(and_how_many_O_each_metal_has)": "In at 2.11 Å (5 O), In at 2.12 Å (5 O), In at 2.13 Å (6 O), Zn at 2.15 Å (4 O)", "from_the_defect_Å": 2.58, "in_the_perfect_film": "In at 2.06 Å (5 O), In at 2.07 Å (6 O), In at 2.12 Å (5 O), Zn at 2.48 Å (5 O)", "moved_from_there_Å": 0.21, "in_the_perfect_film_in_r²SCAN": {"C_Q_MHz": 4.12, "η": 0.38}, "C_Q_MHz": {"r²SCAN": 3.0, "LAK": 2.85, "HSE06": 3.1}, "η": {"r²SCAN": 0.58, "LAK": 0.59, "HSE06": 0.58}}, {"nucleus": "⁶⁷Zn of atom 65", "is": "the nearest metal to an H on metal", "neighbours": "O at 1.92, 1.95, 2.15 and 2.24 Å; H at 1.91 Å; nearest metal In at 2.76 Å", "from_the_defect_Å": 1.9, "in_the_perfect_film": "O at 1.90, 1.96, 1.96, 2.28 and 2.48 Å; nearest metal In at 2.70 Å", "moved_from_there_Å": 0.17, "in_the_perfect_film_in_r²SCAN": {"C_Q_MHz": 39.4, "η": 0.7}, "C_Q_MHz": {"r²SCAN": 32.7, "LAK": 33.6, "HSE06": 33.3}, "η": {"r²SCAN": 0.62, "LAK": 0.6, "HSE06": 0.63}}], "other_atoms_within_4_Å": {"columns": "the atom (and its neighbours), its distance from the defect in Å, C_Q in MHz in the perfect film in r²SCAN, the same here in r²SCAN, LAK and HSE06, and η here in r²SCAN", "rows": ["In 33 (5 O and 1 H, was 6 O) 2.10 108 139 139 146 1.00", "In 9 (5 O and 1 H, was 5 O) 2.10 310 214 211 226 0.71", "In 16 (5 O, was 6 O) 2.35 -143 -187 -184 -199 0.93", "O 79 (In3Zn) 2.57 4.50 4.48 4.23 4.66 0.43", "O 91 (In3Zn) 2.64 4.49 5.04 4.65 5.38 0.34", "O 155 (In4) 2.75 2.11 1.71 1.63 1.77 0.43", "O 170 (In4) 2.88 1.34 1.35 1.29 1.39 0.61", "O 147 (In4) 2.96 2.16 1.88 1.80 1.94 0.41", "O 74 (In3) 3.02 2.15 2.11 1.85 2.29 0.88", "O 93 (In3) 3.09 4.23 4.97 4.55 5.29 0.51", "O 154 (In4) 3.18 -1.43 -1.18 -1.13 -1.22 0.69", "O 112 (In4) 3.25 -2.91 -2.97 -2.82 -3.12 0.79", "In 43 (6 O) 3.64 -100 115 113 118 0.90", "In 45 (5 O) 3.70 182 -218 -217 -229 0.74", "In 2 (6 O) 3.76 -329 -293 -290 -308 0.61", "O 162 (In3Zn) 3.80 -2.91 -2.64 -2.53 -2.83 0.84", "O 137 (In3Zn, was In2Zn) 3.86 4.13 -1.76 -1.73 -1.85 0.47", "In 44 (5 O) 3.89 -202 -168 -165 -177 0.66", "In 10 (6 O) 3.92 -151 146 145 154 0.78"]}, "run_times": ["r²SCAN ground state, with core levels and field gradients, in VASP, 2 runs (174 atoms): 546 to 749 s each on 16 vCPUs (AMD EPYC).", "LAK ground state, with core levels and field gradients, in VASP (174 atoms): 726 s on 16 vCPUs (Intel Xeon).", "HSE06 ground state, with core levels and field gradients, in VASP (174 atoms): 3,183 s on 16 vCPUs (Intel Xeon)."]}